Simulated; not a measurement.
{"formula": "Bi9I2", "space_group": "P2_1/m", "property": "plasma frequency and Fermi velocity", "method": {"name": "r²SCAN+rVV10", "program": "The DFT code and BoltzTraP2 26.3.1", "known_error": "In our tests on 28 metals, its plasma frequencies missed the measured ones by 13% in the median and were mostly too high, most of all in the magnets Fe and FeSn, at 1.7 and 2.6 times the measured."}, "notes": ["BoltzTraP2 interpolated the bands from 1441 irreducible k-points. The sums over the Fermi surface are at 300 K, without spin–orbit coupling. The plasma frequency is Drude's, unscreened. All electrons are taken to have one mean free path λ, which isn't calculated. Correlations that make electrons heavier are left out."], "structure": {"cell": {"a": 13.35, "b": 4.41, "c": 15.326, "beta": 115.21}, "sites": [["Bi", "2e", 0.0043, 0.25, 0.3328], ["Bi", "2e", 0.1153, 0.25, 0.8104], ["Bi", "2e", 0.1998, 0.25, 0.2815], ["Bi", "2e", 0.3062, 0.25, 0.7515], ["Bi", "2e", 0.3766, 0.25, 0.1604], ["Bi", "2e", 0.5725, 0.25, 0.1062], ["Bi", "2e", 0.6824, 0.25, 0.5714], ["Bi", "2e", 0.7421, 0.25, 0.9826], ["Bi", "2e", 0.9389, 0.25, 0.9292], ["I", "2e", 0.4851, 0.25, 0.6267], ["I", "2e", 0.8369, 0.25, 0.4653]], "relaxed_in": "r²SCAN+rVV10", "starting_structure": "a measured one from the Crystallography Open Database"}, "values": {"plasma_frequency_eV": 2.15, "rms_fermi_velocity_1e5_m_per_s": 4.96, "resistivity_times_mean_free_path_1e-16_ohm_m2": 56.2, "lowest_plasma_frequency_eV": 1.41, "highest_plasma_frequency_eV": 2.5, "resistivity_times_mean_free_path_along_best_axis_1e-16_ohm_m2": 42.1, "resistivity_times_mean_free_path_along_worst_axis_1e-16_ohm_m2": 115}, "ground_state": {"method": "r²SCAN+rVV10", "program": "dft", "energy_above_hull_meV_per_atom": 12, "magnetic_order": "none"}, "notes_on_the_results": {"notes": ["The plasma frequency is 2.50 eV along b, 2.39 at 12° from a and 1.41 at 12° from the normal to the ab plane, with a root mean square of 2.15. On their own k-mesh, these sums have 0.27 states per eV and atom at the Fermi level.", "The resistivity times λ is 42.1 × 10⁻¹⁶ Ω m² along b, 47.8 at 9° from the normal to the bc plane and 115 at 9° from c, with a harmonic mean of 56.2."]}, "run_times": {"this_property": ["r²SCAN+rVV10 single point with band energies, 10 runs (22 atoms, 70 k-points): from 31 s (bands at 32 k-points) to 3.3 min (bands at 544 k-points) on 16 vCPUs, summing to 24 min.", "BoltzTraP2, band interpolation and Boltzmann transport, 5 runs (22 atoms): from 3 s (8 bands, 32 irreducible k-points) to 16 s (9 bands, 1,441 irreducible k-points) on 4 vCPUs (AMD EPYC), summing to 30 s.", "Together these used 6.4 vCPU-hours."]}}